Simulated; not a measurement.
{"formula": "Rb3Ca2Br6F", "space_group": "I4/mmm", "property": "refractive index and optical absorption", "method": {"name": "r²SCAN+rVV10 by independent particles, moved to HSE06's gap, without excitons, local fields, phonons or spin–orbit coupling", "program": "dft", "known_error": "In our tests on 54 crystals with direct gaps over 1.2 eV, it missed the refractive index measured below the gap by 3% on average, while Abbe numbers were about a quarter too high, and absorption near the edge was often only half the measured."}, "notes": ["The onsets rest on HSE06's gap, which is too narrow in such halides, and leave out excitons, which lower a real edge and so take back part of that error. In our tests on five, that gap lay from 1.5 eV under the measured edge of absorption to 0.3 above it.", "The remaining notes are on the crystal's structure and ground state.", "The gap of a halide in r²SCAN+rVV10 is typically 25 to 35% too narrow, by our tests."], "structure": {"cell": {"a": 5.67, "c": 25.769}, "sites": [["Rb", "2a", 0, 0, 0], ["Rb", "4e", 0, 0, 0.1767], ["Ca", "4e", 0, 0, 0.4167], ["Br", "4e", 0, 0, 0.3055], ["Br", "8g", 0, 0.5, 0.0836], ["F", "2b", 0, 0, 0.5]], "relaxed_in": "r²SCAN+rVV10", "starting_structure": "a calculated one, made by putting other elements into a structure from the Materials Project or the Crystallography Open Database and relaxing it with the learned potential PET-OMat"}, "values": {"refractive_index_at_long_wavelengths": 1.65, "electronic_permittivity": 2.72, "refractive_index_at_589_nm": 1.67, "refractive_index_at_589_nm_by_polarisation": {"across c": 1.68, "along c": 1.66}, "birefringence_at_long_wavelengths": 0.018, "birefringence_at_589_nm": 0.02, "abbe_number": 37, "onset_of_direct_absorption_at_1_per_μm_eV": 5.57, "onset_above_band_gap_eV": 0.16, "onset_of_direct_absorption_at_10_per_μm_eV": 6.51, "direct_absorption_at_589_nm_per_μm": 0, "efficiency_of_an_ideal_solar_cell_0.5_μm_thick_by_direct_absorption_percent": 0.0}, "ground_state": {"method": "r²SCAN+rVV10", "program": "dft", "energy_above_hull_meV_per_atom": 54, "magnetic_order": "none"}, "notes_on_the_results": {"notes": ["Every transition is moved up by 0.60 eV, which makes the least direct gap 5.53 eV, as in HSE06. The band gap in HSE06 is 5.41 eV, and without phonons nothing is absorbed between the two.", "The transition across r²SCAN+rVV10's least direct gap, at Γ, is allowed: its Kane energy 2|p|²/m is 2.83 eV, as a mean over polarisations (4.2 across c and 0.00 along c). That is summed over the 2 transitions within about 0.03 eV of the lowest.", "Some polarisation reaches 1 per μm at 5.55 eV, and at 5.72 eV all of them do, a spread of 0.17 eV. By axis, it is first reached at 5.55 eV across c and 5.72 eV along c.", "Up to 13 eV, the mean ε₂, smoothed by 0.1 eV, has peaks of 3.5 at 7.3 eV and 3.9 at 9.3 eV."]}, "run_times": {"this_property": ["HSE06 single point with band energies (12 atoms, 25 k-points, bands at 4 k-points): 8 s on 16 vCPUs (AMD EPYC).", "r²SCAN+rVV10 single point with independent-particle optics (12 atoms, 75 k-points, 129 bands, k·p interpolation between the k-points): 2.0 min on 4 vCPUs (Intel Xeon).", "r²SCAN+rVV10 single point with independent-particle optics (12 atoms, 75 k-points, 1 k-point for the optics, 49 empty bands): 71 s on 4 vCPUs (Intel Xeon).", "Together these used 15 vCPU-minutes."]}}